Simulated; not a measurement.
{"material": "amorphous Ge₅₀Se₅₀", "family": "selector and phase-change alloys", "design": {"base": "Se", "second": "Ge", "second_percent": 50, "third": null, "third_percent": 0, "fourth": null, "fourth_percent": 0}, "nominal_atomic_percent": {"Ge": 50.0, "Se": 50.0}, "method": "One cell of this glass, which learned potentials quenched from the melt and DFT then relaxed. One cell's values scatter about the glass's. The melts were cooled under a load, which was chosen to bring six trial glasses near their measured densities. So fast a quench leaves more disorder than a real glass has, and the composition may really crystallise or unmix. VASP then calculated the cells in r²SCAN+rVV10 at one k-point, without spin. A cell counts as relaxed if no force is over 0.15 eV/Å. A learned potential proposes how the ions follow a strain or a field, and directions in which it slides are pinned. That can leave one cell's modulus a fifth too high. The moduli are Voigt's averages, an upper bound. Neighbours are counted within 0.4 Å of the sum of their covalent radii but not across four-membered rings, and their means are over the atoms. The mean bond length averages each kind of bond's median. The formation energy is from the elements' crystals and molecules, whose runs had their own cutoff and k-meshes, with no correction. The electrons' responses are plain r²SCAN's. The spectrum is of independent electrons on a finer mesh, with the empty bands raised by HSE06's shift. Tauc's line is fitted where α is 100,000 to 400,000 per cm. The index is at 1550 nm, from that spectrum alone. The index leaves out the defects' absorption, below the Tauc gap or under 0.25 eV in r²SCAN. A nearly gapless cell's index can be a fifth from the others'.", "check_against_measurements": {"summary": "Against measurements on chalcogenide films and glasses, this method's mean error, and its root-mean-square error in a change, were: density 3% low and 4% (32 cases, and 1 with no value); Young's modulus 14% low and 20% (32 cases); index 7% high and 11% (18 cases); dielectric constant κ 4% high and 24% (8 cases, and 2 with no value); Tauc gap 22% low and 29% (27 cases). Over amorphous materials of all sorts, they were 1% high and 2% for 50 bond lengths, and 1% high and 13% for 53 coordination numbers. Between like materials the Tauc gap did no better than predicting no change. There were too few cases to judge dielectric constant κ. No formation energy or thermal conductivity was compared.", "properties": {"density": {"bar": "met", "least_change_taken_as_resolved": "10%"}, "Young's modulus": {"bar": "missed, with an error in a change of 20%, against a bar of 13% and 44% for predicting no change", "least_change_taken_as_resolved": "22%"}, "refractive index": {"bar": "missed, with an error in a change of 11%, against a bar of 3.5% and 22% for predicting no change", "least_change_taken_as_resolved": "13%"}, "mean bond length": {"bar": "missed, with an error in a change of 2.7% among films, against a bar of 2% and 22% for predicting no change", "least_change_taken_as_resolved": "4%"}, "mean coordination number": {"bar": "missed, with an error in a change of 13% (15% among films), against a bar of 10% and 69% for predicting no change", "least_change_taken_as_resolved": "17%"}}, "failed": {"Tauc gap, between like materials": "an error in a change of 29%, against a bar of 9% and 24% for predicting no change"}}, "atoms_in_the_cell": {"Ge": 50, "Se": 50}, "density_g_per_cm3": 4.733, "youngs_modulus_gpa": 28.138, "mean_coordination": 3.0, "mean_bond_length_angstrom": 2.463, "formation_energy_ev_per_atom": -0.116, "bulk_modulus_gpa": 20.339, "shear_modulus_gpa": 11.083, "failures": [], "structure_from_the_learned_potential": {"cubic_cell_side_angstrom": 13.926, "positions_angstrom": {"Ge": [[12.597, 7.956, 3.532], [5.832, 6.222, 6.424], [6.136, 8.405, 9.308], [1.315, 10.53, 12.271], [10.151, 1.401, 7.279], [12.119, 7.764, 13.369], [6.69, 3.085, 12.01], [10.435, 11.959, 9.459], [1.788, 4.839, 8.875], [2.158, 7.558, 2.116], [8.973, 3.603, 11.175], [3.629, 12.231, 5.645], [1.586, 13.763, 13.165], [11.773, 0.94, 3.917], [1.781, 3.165, 11.954], [11.989, 3.547, 9.723], [8.065, 9.576, 1.266], [8.617, 5.689, 9.772], [0.741, 0.708, 9.029], [6.353, 9.829, 12.129], [10.449, 9.312, 0.557], [1.545, 9.803, 3.531], [0.843, 2.262, 1.98], [11.707, 13.889, 1.63], [8.976, 8.924, 7.05], [6.733, 11.597, 8.258], [1.492, 0.2, 3.258], [13.16, 11.973, 1.208], [9.926, 2.593, 0.584], [4.041, 4.06, 3.561], [9.713, 5.171, 7.591], [12.13, 4.842, 6.498], [13.889, 6.288, 2.267], [7.503, 11.961, 0.828], [0.396, 11.086, 7.831], [4.11, 5.045, 0.155], [12.044, 10.036, 2.217], [13.848, 4.065, 3.385], [6.324, 2.549, 0.517], [9.651, 13.121, 0.291], [9.423, 9.058, 4.531], [11.863, 9.327, 9.582], [3.436, 1.886, 10.614], [13.38, 7.995, 5.947], [7.428, 11.9, 4.222], [9.085, 7.226, 11.733], [1.457, 11.917, 2.13], [1.782, 6.547, 5.468], [7.907, 3.694, 4.912], [2.581, 3.079, 0.413]], "Se": [[13.476, 12.313, 12.712], [2.558, 12.173, 7.802], [11.612, 7.217, 11.064], [5.96, 12.672, 2.446], [12.638, 5.609, 0.342], [8.078, 9.36, 10.418], [3.436, 0.446, 4.571], [12.987, 1.703, 0.474], [5.457, 3.779, 5.65], [4.19, 1.334, 0.577], [8.391, 3.031, 7.355], [13.751, 0.175, 5.004], [7.208, 9.183, 3.493], [1.234, 4.125, 5.387], [9.126, 11.419, 7.318], [6.369, 12.113, 12.64], [9.185, 4.723, 13.335], [12.332, 2.46, 7.416], [3.191, 7.169, 13.904], [3.792, 6.565, 3.796], [2.966, 6.497, 7.645], [11.304, 8.051, 7.476], [7.929, 1.729, 1.97], [13.693, 2.084, 11.011], [11.572, 3.351, 3.804], [13.762, 10.402, 5.619], [3.726, 10.152, 4.535], [10.473, 11.095, 3.699], [1.743, 5.408, 11.189], [6.265, 6.011, 9.043], [9.496, 0.93, 12.615], [5.872, 9.435, 7.238], [10.301, 11.124, 12.883], [4.477, 9.133, 10.843], [2.44, 13.572, 10.732], [0.268, 8.883, 13.848], [5.928, 12.818, 6.167], [5.063, 4.864, 11.913], [2.865, 11.716, 0.206], [13.364, 5.422, 8.679], [2.77, 2.683, 8.387], [8.322, 6.112, 5.804], [9.764, 0.472, 9.373], [5.708, 1.368, 10.593], [12.685, 12.723, 8.437], [5.899, 4.687, 1.718], [0.407, 9.252, 9.333], [10.345, 7.198, 3.304], [9.899, 0.246, 5.22], [6.529, 8.306, 13.907]]}}, "structure_relaxed_by_dft": {"cubic_cell_side_angstrom": 13.855, "positions_angstrom": {"Ge": [[12.575, 7.939, 3.515], [5.793, 6.231, 6.349], [6.029, 8.353, 9.23], [1.285, 10.545, 12.131], [10.092, 1.393, 7.264], [12.105, 7.679, 13.258], [6.718, 3.0, 11.925], [10.38, 11.872, 9.512], [1.804, 4.867, 8.784], [2.267, 7.536, 2.092], [9.033, 3.487, 11.119], [3.568, 12.095, 5.61], [1.541, 13.715, 13.084], [11.722, 0.958, 3.917], [1.782, 3.215, 11.862], [11.917, 3.61, 9.646], [8.0, 9.513, 1.233], [8.536, 5.649, 9.816], [0.715, 0.745, 8.985], [6.24, 9.813, 12.048], [10.34, 9.148, 0.476], [1.464, 9.683, 3.482], [0.864, 2.261, 1.968], [11.661, 13.783, 1.679], [8.846, 8.87, 7.051], [6.679, 11.544, 8.244], [1.483, 0.18, 3.184], [13.103, 11.861, 1.229], [9.874, 2.617, 0.684], [3.976, 4.038, 3.581], [9.71, 5.236, 7.625], [12.029, 4.857, 6.418], [0.05, 6.297, 2.242], [7.45, 11.903, 0.805], [0.423, 11.015, 7.893], [4.126, 5.014, 0.136], [11.914, 9.926, 2.172], [13.847, 4.083, 3.372], [6.321, 2.492, 0.501], [9.618, 13.052, 0.331], [9.381, 8.961, 4.541], [11.713, 9.22, 9.519], [3.428, 1.91, 10.533], [13.365, 7.963, 5.95], [7.362, 11.83, 4.174], [8.979, 7.229, 11.798], [1.512, 11.805, 2.101], [1.869, 6.689, 5.395], [7.874, 3.694, 4.897], [2.579, 3.091, 0.395]], "Se": [[13.339, 12.268, 12.657], [2.631, 12.054, 7.829], [11.444, 7.098, 10.989], [5.846, 12.551, 2.413], [12.652, 5.548, 0.33], [7.989, 9.265, 10.372], [3.42, 0.396, 4.535], [12.908, 1.679, 0.494], [5.418, 3.745, 5.657], [4.166, 1.31, 0.521], [8.364, 3.051, 7.361], [13.708, 0.204, 4.98], [7.181, 9.1, 3.481], [1.34, 4.24, 5.351], [9.104, 11.368, 7.32], [6.362, 12.112, 12.514], [9.14, 4.719, 13.278], [12.257, 2.466, 7.364], [3.127, 7.092, 13.749], [3.924, 6.549, 3.711], [2.958, 6.6, 7.624], [11.182, 7.963, 7.402], [7.877, 1.665, 2.025], [13.58, 2.125, 10.988], [11.541, 3.37, 3.804], [13.694, 10.392, 5.686], [3.667, 10.0, 4.516], [10.443, 11.017, 3.726], [1.793, 5.45, 11.09], [6.231, 5.942, 8.96], [9.552, 0.934, 12.593], [5.773, 9.415, 7.164], [10.207, 11.037, 12.796], [4.355, 9.181, 10.723], [2.4, 13.523, 10.653], [0.286, 8.878, 13.74], [5.867, 12.727, 6.119], [5.097, 4.787, 11.843], [2.854, 11.657, 0.111], [13.309, 5.435, 8.602], [2.751, 2.688, 8.295], [8.272, 6.107, 5.787], [9.654, 0.456, 9.349], [5.684, 1.313, 10.485], [12.656, 12.67, 8.524], [5.899, 4.604, 1.699], [0.362, 9.143, 9.371], [10.328, 7.09, 3.329], [9.833, 0.265, 5.194], [6.423, 8.27, 13.815]]}}, "run_times": ["melt and quench on a learned NEP in LAMMPS, and an anneal on PET-MAD-S 1.6, 6 runs (100 atoms): 1,397 to 1,467 s each on 4 vCPUs (AMD EPYC).", "r²SCAN+rVV10 relaxation in VASP, 6 runs (100 atoms): 383 to 1,181 s each on 16 vCPUs (AMD EPYC, Intel Xeon).", "r²SCAN response to a field in VASP, 4 runs (100 atoms): 1,326 to 2,323 s each on 16 vCPUs (AMD EPYC, Intel Xeon).", "r²SCAN+rVV10 force constants in VASP, 4 runs (100 atoms): 348 to 622 s each on 16 vCPUs (AMD EPYC, Intel Xeon).", "r²SCAN+rVV10 elastic constants in VASP, 6 runs (100 atoms): 581 to 1,309 s each on 16 vCPUs (Intel Xeon).", "HSE06 levels in VASP, 4 runs (100 atoms): 147 to 205 s each on 16 vCPUs (AMD EPYC, Intel Xeon).", "r²SCAN optical spectrum in VASP, 4 runs (100 atoms): 354 to 462 s each on 16 vCPUs (AMD EPYC, Intel Xeon)."]}